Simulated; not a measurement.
{"formula": "Na2Cd2F7", "space_group": "Cmmm", "property": "Bader charges", "method": {"name": "r²SCAN, with Bader's analysis of the density", "program": "our DFT code", "known_error": "In our tests on over 100 crystals, our DFT code's and VASP's mean charges of an element differed by 0.01 e in the median, and by about 0.3 e at most, in perchlorates, where our DFT code's match a calculation with all the electrons."}, "notes": ["A Bader charge is not an oxidation state: in a salt it's usually smaller, and in an alloy it also counts how the atoms share the space.", "Our own script averages the atoms' charges, and gives any maximum of the density on a bond between two like atoms of a non-metal or metalloid to those atoms.", "Electrons between the atoms, as in an electride, count as an atom's unless the density has a maximum there.", "The remaining notes are on the crystal's structure and ground state.", "r²SCAN can give a metal moments that are too large, or that the real one lacks, and can choose the wrong order."], "caution": "The crystal's structure or ground state is in some doubt; see the notes after the results.", "values": {"mean_charges_e": {"Na": 0.92, "Cd": 1.57, "F": -0.71}, "mean_basin_volumes_Å3": {"Na": 8.8, "Cd": 13.6, "F": 15.2}}, "structure": {"cell": {"a": 7.189, "b": 7.913, "c": 5.517}, "sites": [["Na", "4g", 0.2347, 0, 0], ["Cd", "4j", 0, 0.2268, 0.5], ["F", "2c", 0.5, 0, 0.5], ["F", "4k", 0, 0, 0.2601], ["F", "8m", 0.25, 0.25, 0.2515]], "relaxed_in": "r²SCAN", "starting_structure": "a calculated one from the Alexandria database"}, "ground_state": {"method": "r²SCAN", "program": "our DFT code", "energy_above_hull_meV_per_atom": 81, "magnetic_order": "ferromagnetic", "kind_of_order_is_decided_in_this_method": false}, "notes_on_the_results": {"notes": ["The basins leave out 4% of the cell, where the density is under 0.001 electrons per bohr³.", "The remaining notes are on the crystal's structure and ground state.", "The crystal's carriers and moments are those of holes in its anions' p bands. A functional without exact exchange spreads such holes too far, and so can a hybrid on the same symmetric structure. A real crystal would probably trap them, on single anions or in bonds between two, and not be a magnetic metal."]}, "run_times": {"this_property": ["Our DFT code, r²SCAN single point with Bader charges (11 atoms, 600 k-points, spin-polarised): 37 s on 16 vCPUs (Intel Xeon)."]}}